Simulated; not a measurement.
{"formula": "TiOBr", "space_group": "Pmmn", "property": "relaxed structure and ground state", "method": {"name": "vdW-DF3-opt2", "program": "VASP 6.6.1", "in_general": "The crystal is relaxed with density functional theory in VASP, a plane-wave PAW code, using vdW-DF3-opt2, a nonlocal van der Waals functional, with spin. DFT starts from a learned potential's guess (PET-MAD or PET-OMat) where that lies near the starting structure, and from the starting structure too where the guess goes far. A few collinear magnetic orders are tried wherever a moment survives, and the relaxation keeps the starting symmetry unless such an order lowers it. All this is at 0 K, for perfectly ordered crystals, without zero-point energy, spin–orbit coupling or a Hubbard U. VASP gives the energies, forces and stresses, and our own optimiser moves the atoms and the cell, with the stress corrected for the finite cutoff."}, "structure": {"origin_choice": 2, "cell": {"a": 3.357, "b": 4.02, "c": 7.894}, "sites": [["Ti", "2a", 0.25, 0.25, 0.0787], ["O", "2b", 0.25, 0.75, 0.0703], ["Br", "2b", 0.25, 0.75, 0.6732]], "relaxed_in": "vdW-DF3-opt2", "starting_structure": "a measured one from the Crystallography Open Database", "before_relaxation": {"space_group": "Pmmn", "origin_choice": 2, "cell": {"a": 3.487, "b": 3.787, "c": 8.529}, "sites": [["Ti", "2a", 0.25, 0.25, 0.1108], ["O", "2b", 0.25, 0.75, 0.055], ["Br", "2b", 0.25, 0.75, 0.672]]}}, "values": {"volume_Å3_per_atom": 17.76, "density_g_per_cm3": 4.48, "formation_energy_eV_per_atom": -2.27, "band_gap_eV": 0.0, "magnetic_order": "none"}, "measured": ["Measured at an unlisted temperature: a = 3.487 Å, b = 3.787 Å and c = 8.529 Å (Zeitschrift für anorganische und allgemeine Chemie 387, 137, 1972; COD 1523160). The relaxed volume is 5.4% smaller. In the measured cell, the relaxed fractional coordinates put every atom within 0.28 Å of its measured place."], "notes_on_the_results": {"notes": ["Relaxed TiOBr: space group Pmmn, 6 atoms in the primitive cell, 17.76 Å³ per atom, 4.48 g/cm³", "Neighbours: Ti has 4 O (2 at 2.01 and 2 at 2.05 Å) and 2 Br at 2.58 Å [TiO₄Br₂ octahedron, angles 81 to 110°]. O has 4 Ti (2 at 2.01 and 2 at 2.05 Å). Br has 2 Ti at 2.58 Å (81° apart). The shortest Ti–Ti distance is 2.90 Å.", "The strongest bonds, judged by their lengths, form layers, and the shortest contact between those is Br–Br at 3.79 Å.", "DFT ends in this structure both from the starting structure and from a learned potential's guess.", "Formation energy: −2.270 eV per atom, from ω-Ti (space group P6/mmm; vdW-DF3-opt2 puts this form 12 meV per atom lower than hcp Ti), O₂ molecules and solid Br₂ (space group Cmce).", "Magnetism: no moments. No lower state came from starting with parallel or opposed spins. The first, coarse run had moments, which died in the relaxation.", "Band gap (vdW-DF3-opt2): none, so it is a metal. The density of states at the Fermi level, averaged over about 0.1 eV, is 0.60 per eV per atom."]}, "run_times": {"this_calculation": ["VASP, vdW-DF3-opt2 single point, 10 runs (light settings): from 22 s (6 atoms, 120 k-points) to 2.5 min (12 atoms, 72 k-points, spin-polarised) on 16 vCPUs, summing to 13 min.", "The learned potential PET-OMat, finite-difference Hessian to precondition DFT's relaxation, 6 runs (6 atoms): 8 to 11 s each on 4 vCPUs, summing to 59 s.", "VASP, vdW-DF3-opt2 relaxation, 6 runs (6 atoms): from 4.1 min (80 k-points, 5 steps) to 7.5 min (72 k-points, spin-polarised, 9 steps) on 16 vCPUs, summing to 36 min.", "VASP, vdW-DF3-opt2 single point with band energies (6 atoms, 432 k-points, bands at 210 k-points): 1.9 min on 16 vCPUs (AMD EPYC).", "Together these used 14 vCPU-hours."]}}